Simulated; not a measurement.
{"formula": "Cu2GeO3", "space_group": "Cc", "property": "electronic permittivity and Born charges", "method": {"name": "HSE06 perturbation theory, with the ions held, on the structure from r²SCAN", "program": "dft", "known_error": "In our tests of HSE06 on 19 crystals without moments, the electronic permittivity was typically 2% from the measured one, and at worst 35% too low."}, "notes": ["The indices and the reflectance, at normal incidence, hold well below the gap and above the vibrations, and the polarisability is by Clausius and Mossotti's relation. A single permittivity is a mean over directions, and the single index and the reflectance follow from the mean electronic permittivity. The principal indices are listed lowest first, and the birefringence is their spread.", "Tensors have x along a and y in the plane of a and b, and a Born tensor is that of the atom at its site's listed position, with a row for each direction of the field. An element's sites are numbered in the structure's order.", "The structure's stability wasn't tested in HSE06.", "The remaining notes are on the crystal's structure and ground state.", "r²SCAN binds monovalent Cu in oxides too weakly against divalent Cu and the metal, by about 0.1 eV for each Cu atom in our test against measurement. So it makes Cu₂O unstable against CuO and Cu, though the real one is stable.", "r²SCAN puts Cu's and Ag's filled d levels too high, so such a compound's gap is typically 0.8 to 1.5 eV too narrow, and can close."], "caution": "Some of these results are doubtful; see the notes after them.", "values": {"electronic_permittivity": 4.22, "refractive_index": 2.05, "principal_refractive_indices": [2.018, 2.023, 2.12], "birefringence": 0.102, "reflectance_below_the_gap": 0.119, "electronic_polarisability_Å3_per_formula_unit": 9.22, "electronic_permittivity_tensor": [[4.48, 0, -0.08], [0, 4.09, 0], [-0.08, 0, 4.09]], "born_charges_e": [{"site": "Cu1", "mean": 1.18, "tensor": [[1.12, 0.11, 0.27], [0.29, 1.21, -0.03], [0.22, -0.02, 1.22]]}, {"site": "Cu2", "mean": 0.82, "tensor": [[0.74, -0.22, -0.11], [-0.1, 0.65, 0.4], [-0.03, 0.29, 1.06]]}, {"site": "Ge", "mean": 3.4, "tensor": [[3.43, -0.14, -0.29], [-0.42, 3.5, 0.04], [-0.27, 0.12, 3.28]]}, {"site": "O1", "mean": -2.04, "tensor": [[-1.62, 0.31, 0.05], [0.5, -2.03, -0.6], [0.09, -0.61, -2.47]]}, {"site": "O2", "mean": -1.7, "tensor": [[-1.84, 0.14, 0.1], [0.17, -1.7, -0.11], [0.17, -0.24, -1.58]]}, {"site": "O3", "mean": -1.66, "tensor": [[-1.84, 0.09, -0.02], [0.21, -1.64, -0.15], [-0.2, -0.07, -1.51]]}]}, "structure": {"cell": {"a": 5.486, "b": 10.647, "c": 5.364, "beta": 107.81}, "sites": [["Cu", "4a", 0, 0.1282, 0], ["Cu", "4a", 0.1721, 0.197, 0.6086], ["Ge", "4a", 0.556, 0.0827, 0.4561], ["O", "4a", 0.1832, 0.4618, 0.2957], ["O", "4a", 0.2072, 0.2769, 0.9268], ["O", "4a", 0.2228, 0.0807, 0.3657]], "relaxed_in": "r²SCAN", "starting_structure": "a calculated one from the Open Quantum Materials Database"}, "ground_state": {"method": "r²SCAN", "program": "dft", "energy_above_hull_meV_per_atom": 182, "magnetic_order": "none"}, "notes_on_the_results": {"notes": ["Where the gap without exact exchange is narrow or closed, as it is here, HSE06's electronic permittivity can be far off.", "The remaining notes are on the crystal's structure and ground state.", "The crystal's relaxation moved far from the starting structure.", "Another structure of this formula, one built by analogy in space group P2_12_12_1, lies 12 meV per atom below the crystal."]}, "run_times": {"this_property": ["HSE06 single point (12 atoms, 60 k-points): 24 s on 16 vCPUs (AMD EPYC).", "HSE06 DFPT permittivity and Born charges with their ground state (12 atoms, 60 k-points): 18 min on 16 vCPUs (AMD EPYC).", "Together these used 4.9 vCPU-hours."]}}